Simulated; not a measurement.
{"formula": "Ru3Ir", "space_group": "Pmmn", "property": "Mössbauer parameters", "of": {"nucleus": "193Ir"}, "method": {"name": "r²SCAN", "program": "dft", "known_error": "These runs use's own PAW data, which differ from the ground state's."}, "notes": ["Spin–orbit coupling is left out, which can move the gradients at and beside Ir. In our tests it moved some heavy elements' by next to nothing, and Bi's in Bi₂Se₃ by over half."], "values": {"sites": {"Ir": {"isomer_shift_mm_per_s": 1.09, "quadrupole_splitting_mm_per_s": -0.31, "Vzz_1e21_V_per_m2": -1.98, "asymmetry": 0.15, "Vzz_axis": "along a"}}}, "structure": {"origin_choice": 2, "cell": {"a": 4.284, "b": 5.425, "c": 4.7}, "sites": [["Ru", "2a", 0.25, 0.25, 0.1683], ["Ru", "4e", 0.25, 0.5007, 0.6658], ["Ir", "2b", 0.25, 0.75, 0.1667]], "relaxed_in": "r²SCAN", "starting_structure": "a calculated one from the Alexandria database"}, "ground_state": {"method": "r²SCAN", "program": "dft", "energy_above_hull_meV_per_atom": 0, "magnetic_order": "none"}, "notes_on_the_results": {"notes": ["The parameters are for atoms at rest. Velocities are for the γ ray of 73 keV. The splitting has the sign of eQVzz, for the ground level's tabulated quadrupole moment Q of +751 mb (Stone, IAEA, INDC(NDS)-0833, 2021).", "By Löwdin's projections in the DFT code, Ir's d orbitals hold 7.78 electrons, and dxy + dx²−y² − (dxz + dyz)/2 − dz² is +0.04, with z along the axis of Vzz. These counts move charge from anions to cations, so they compare only between sites with like neighbours, and to about 0.03 electron. A positive imbalance makes Vzz more positive, but uneven p orbitals, which aren't counted, often outweigh it.", "The isomer shift is against Ir metal, from the density at the nucleus by a straight line that is fitted to the measured shifts of 7 sites. So few sites make the known error itself unsure, and five of them are complex ions, which we calculated in salts of our own choice."]}, "run_times": {"this_property": ["r²SCAN single point with electric field gradients (8 atoms, 3,640 k-points): 3.2 min on 4 vCPUs (Intel Xeon).", "r²SCAN single point with electric field gradients on a coarser k-mesh as a check (8 atoms, 1,760 k-points): 82 s on 4 vCPUs (Intel Xeon).", "r²SCAN single point (8 atoms, 784 k-points): 30 s on 4 vCPUs (AMD EPYC).", "Together these used 20 vCPU-minutes."]}}